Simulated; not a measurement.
{"formula": "Rb2UAs2S6", "space_group": "C2/m", "property": "magnetic ground state among collinear orders", "method": {"name": "r²SCAN+rVV10", "program": "dft", "known_error": "On compounds of Ce, Yb and the actinides in our tests, it told rightly whether a magnet has a net moment or is an antiferromagnet in 29 of 41, and gave moments to 30 of 43 that have no magnetic order. Its competing phases and elements may have used any of our builds. Put on one zero, their energies agreed within 0.13 meV per atom in nine of ten, but about one magnetic run in fifty ended in another state."}, "notes": ["The values leave out spin–orbit coupling.", "With spin–orbit coupling a gap in r²SCAN+rVV10 is usually too narrow, so it needn't be nearer the real one than the gap without."], "caution": "Some of these results are doubtful; see the notes after them.", "values": {"magnetic_order": "none", "kind_of_order_is_decided_in_this_method": true, "net_moment_μB_per_formula_unit": 0.0}, "structure": {"cell": {"a": 14.497, "b": 6.959, "c": 6.992, "beta": 113.45}, "sites": [["Rb", "4i", 0.2548, 0, 0.7769], ["U", "2a", 0, 0, 0], ["As", "4i", 0.4686, 0, 0.6413], ["S", "4i", 0.1687, 0, 0.2604], ["S", "8j", 0.0713, 0.262, 0.8175]], "relaxed_in": "r²SCAN+rVV10", "starting_structure": "a calculated one from the Alexandria database"}, "ground_state": {"method": "r²SCAN+rVV10", "program": "dft", "energy_above_hull_meV_per_atom": 94}, "notes_on_the_results": {"notes": ["No moments survive from a start with parallel spins.", "At its size, the gap in r²SCAN+rVV10 is typically 20 to 40% too narrow, by our tests, and can be under half the real one."]}}